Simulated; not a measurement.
{"formula": "TiPdP", "space_group": "P-62m", "property": "orbital make-up of the electronic states", "method": {"name": "r²SCAN, with Löwdin's projections of the states", "program": "our DFT code", "known_error": "In our tests on 61 crystals, our DFT code and VASP agreed within 0.05 eV on a centre and 1 point on a share nine times in ten, but another choice of orbitals often changes a share by 10 to 60% of itself, and typically moves a centre by 0.1 eV, or by 0.3 for an early metal's d and 0.7 for a metal's p."}, "notes": ["Our DFT code projects the states on free atoms' orbitals, made orthogonal by Löwdin's method, and our own script averages over energy, so counts and shares are approximate.", "A shell's centre is the mean energy of the middle 80% of its filled states, over all its element's atoms, and its marks are the means around their 10% and 90% points. Its count includes its share of the bonds, so a formally empty shell has one too.", "Energies are from the Fermi level, and states are counted down to −12 eV, or −17 for Ti 3d and P 3p. A shell may have gaps between its marks, so its centre is a mean and needn't be a level. Weight in a distant band can pull a mark far out, and the centre too.", "Densities of states are of both spins, and are converged to about 5%, except beside narrow peaks and in dips. Those at the Fermi level are averaged over about 0.1 eV, so beside a steep edge they take in its tail.", "The rest of the states lies in shells that aren't named, such as most elements' outer s, or in no orbital, as between the atoms. Most metals' empty p shells aren't projected on, so their neighbours' counts and shares take in part of that weight."], "caution": "The crystal's structure or ground state is in some doubt; see the notes after the results.", "values": {"filled_shells": {"Ti 3d": {"electrons_per_atom": 3.0, "centre_eV": -2.29, "lower_mark_eV": -6.5, "upper_mark_eV": -0.2}, "Pd 4d": {"electrons_per_atom": 9.0, "centre_eV": -4.52, "lower_mark_eV": -6.6, "upper_mark_eV": -2.1}, "P 3p": {"electrons_per_atom": 3.9, "centre_eV": -5.02, "lower_mark_eV": -7.2, "upper_mark_eV": -1.8}}, "states_at_the_fermi_level_per_eV_per_atom": 0.47, "mean_states_per_eV_per_atom_in_ranges_from_the_fermi_level": {"−1.5 to 0 eV": 0.5, "−0.3 to 0 eV": 0.51, "0 to 0.3 eV": 0.59, "0 to 1.5 eV": 0.88}, "shares_at_the_fermi_level_percent": {"Ti 3d": 79, "Pd 4d": 10, "P 3p": 4, "the rest": 7}, "states_at_the_fermi_level_per_eV_per_atom_of_its_element": {"Ti 3d": 1.12, "Pd 4d": 0.14, "P 3p": 0.057}}, "structure": {"cell": {"a": 6.334, "c": 3.73}, "sites": [["Ti", "3f", 0.4028, 0, 0], ["Pd", "3g", 0.7357, 0, 0.5], ["P", "1a", 0, 0, 0], ["P", "2d", "1/3", "2/3", 0.5]], "relaxed_in": "r²SCAN", "starting_structure": "a calculated one from the Alexandria database"}, "ground_state": {"method": "r²SCAN", "program": "our DFT code", "energy_above_hull_meV_per_atom": 18, "magnetic_order": "ferromagnetic", "kind_of_order_is_decided_in_this_method": false}, "notes_on_the_results": {"notes": ["Within 1.5 eV of the Fermi level the density of states, per eV and atom and averaged over about 0.1 eV, is highest (1.13) at +1.20 eV. Within 1.5 eV of the Fermi level it is lowest (0.27) at −0.65 eV.", "The remaining notes are on the crystal's structure and ground state.", "Another structure of this formula, one built by analogy with a form of TiNiP, in space group Pnma, lies 6 meV per atom below the crystal.", "The magnetic order is undecided, since the lowest states are too close to rank with confidence. DFT often gives a metal weak moments that the real one lacks, so this one's may not be real."]}, "run_times": {"this_property": ["Our DFT code, r²SCAN single point with density of states (9 atoms, 490 k-points, 2,592-point k-mesh for the density of states, spin-polarised): 49 s on 16 vCPUs (AMD EPYC)."]}}